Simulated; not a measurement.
{"formula": "Mn4AuGeC2", "space_group": "P-6m2", "property": "Mössbauer parameters", "of": {"nucleus": "197Au"}, "method": {"name": "r²SCAN", "program": "dft", "known_error": "Those of linear gold(I) were 11 to 38% too small, and those of square-planar gold(III) up to 1.9 mm/s off, most of all where the measured one is near zero. These runs use the DFT code's usual PAW data, as the ground state did."}, "notes": ["The hyperfine field rests on the calculated magnetic order, leaves out its orbital and dipolar parts, which can be as large, and isn't given as a value. It has hardly been tested at this nucleus, and may be several times off.", "Spin–orbit coupling is left out, which can move the gradients at and beside Au. In our tests it moved some heavy elements' by next to nothing, and Bi's in Bi₂Se₃ by over half.", "The gradients are those of the magnetic state, whose order, uneven filling of the orbitals or slight distortion can give a site a gradient or an asymmetry that the structure's symmetry forbids.", "The remaining notes are on the crystal's structure and ground state.", "r²SCAN can give a metal moments that are too large, or that the real one lacks, and can choose the wrong order."], "caution": "The crystal's structure or ground state is in some doubt; see the notes after the results.", "values": {"sites": {"Au": {"isomer_shift_mm_per_s": null, "quadrupole_splitting_mm_per_s": -1.65, "Vzz_1e21_V_per_m2": -15.6, "asymmetry": 0, "Vzz_axis": "along c", "contact_hyperfine_field_T": null}}}, "structure": {"cell": {"a": 2.92, "c": 12.66}, "sites": [["Mn", "2g", 0, 0, 0.344], ["Mn", "2h", "1/3", "2/3", 0.1744], ["Au", "1a", 0, 0, 0], ["Ge", "1d", "1/3", "2/3", 0.5], ["C", "2i", "2/3", "1/3", 0.2577]], "relaxed_in": "r²SCAN", "starting_structure": "a calculated one from the Open Quantum Materials Database"}, "ground_state": {"method": "r²SCAN", "program": "dft", "energy_above_hull_meV_per_atom": 125, "magnetic_order": "antiferromagnetic", "kind_of_order_is_decided_in_this_method": false}, "notes_on_the_results": {"notes": ["The parameters are for atoms at rest. Velocities are for the γ ray of 77.3 keV. The splitting has the sign of eQVzz, for the ground level's tabulated quadrupole moment Q of +547 mb (Stone, IAEA, INDC(NDS)-0833, 2021).", "At Au the isomer shift comes out as +1.94 mm/s.", "At Au the calculation gives a contact hyperfine field of size 122.3 T.", "By Löwdin's projections in the DFT code, Au's d orbitals hold 9.68 electrons, and dxy + dx²−y² − (dxz + dyz)/2 − dz² is +0.04, with z along the axis of Vzz. These counts move charge from anions to cations, so they compare only between sites with like neighbours, and to about 0.03 electron. A positive imbalance makes Vzz more positive, but uneven p orbitals, which aren't counted, often outweigh it.", "The isomer shift is against a source in Pt, from the density at the nucleus by a straight line that is fitted to the measured shifts of 12 sites. It misses those by nearly a fifth of their range, so the shift isn't given as a value.", "The remaining notes are on the crystal's structure and ground state.", "The magnetic order is undecided, since the lowest states are too close to rank with confidence."]}, "run_times": {"this_property": ["r²SCAN single point with electric field gradients (16 atoms, 1,452 k-points, spin-polarised): 45 s on 16 vCPUs (Intel Xeon).", "r²SCAN single point with electric field gradients on a coarser k-mesh as a check (16 atoms, 578 k-points, spin-polarised): 1.8 min on 4 vCPUs (Intel Xeon).", "r²SCAN single point (16 atoms, 578 k-points, spin-polarised): 45 s on 16 vCPUs (AMD EPYC).", "Together these used 31 vCPU-minutes."]}}